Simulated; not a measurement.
{"formula": "LaMn2C3", "space_group": "Cmcm", "property": "plasma frequency and Fermi velocity", "method": {"name": "r²SCAN", "program": "The DFT code and BoltzTraP2 26.3.1", "known_error": "In our tests on 28 metals, its plasma frequencies missed the measured ones by 13% in the median and were mostly too high, most of all in the magnets Fe and FeSn, at 1.7 and 2.6 times the measured."}, "notes": ["BoltzTraP2 interpolated the bands from 300 irreducible k-points. The sums over the Fermi surface are at 300 K, without spin–orbit coupling. The plasma frequency is Drude's, unscreened. All electrons are taken to have one mean free path λ, which isn't calculated. Correlations that make electrons heavier are left out.", "These are the figures of the magnetic order that is given, and can change much with that order.", "The remaining notes are on the crystal's structure and ground state.", "r²SCAN can give a metal moments that are too large, or that the real one lacks, and can choose the wrong order."], "structure": {"cell": {"a": 6.535, "b": 9.781, "c": 4.902}, "sites": [["La", "4c", 0, 0.2073, 0.25], ["Mn", "8e", 0.31, 0, 0], ["C", "4c", 0, 0.5825, 0.25], ["C", "8g", 0.1076, 0.9242, 0.25]], "relaxed_in": "r²SCAN", "starting_structure": "a calculated one from the Alexandria database"}, "values": {"plasma_frequency_eV": 1.61, "rms_fermi_velocity_1e5_m_per_s": 2.37, "resistivity_times_mean_free_path_1e-16_ohm_m2": 49.5, "lowest_plasma_frequency_eV": 0.79, "highest_plasma_frequency_eV": 2.18, "resistivity_times_mean_free_path_along_best_axis_1e-16_ohm_m2": 27.4, "resistivity_times_mean_free_path_along_worst_axis_1e-16_ohm_m2": 162}, "ground_state": {"method": "r²SCAN", "program": "dft", "energy_above_hull_meV_per_atom": 130, "magnetic_order": "antiferromagnetic"}, "notes_on_the_results": {"notes": ["The plasma frequency is 2.18 eV along c, 1.54 along a and 0.79 along b, with a root mean square of 1.61. On their own k-mesh, these sums have 0.23 states per eV and atom at the Fermi level.", "The resistivity times λ is 27.4 × 10⁻¹⁶ Ω m² along c, 55.6 along a and 162 along b, with a harmonic mean of 49.5."]}, "run_times": {"this_property": ["r²SCAN single point with band energies, 5 runs (24 atoms, 288 k-points, spin-polarised): from 42 s (bands at 300 k-points) to 2.9 min (bands at 320 k-points) on 16 vCPUs, summing to 8.9 min.", "BoltzTraP2, band interpolation and Boltzmann transport, 3 runs (24 atoms, 20 bands): from 3 s (54 irreducible k-points) to 4 s (300 irreducible k-points) on 4 vCPUs (AMD EPYC), summing to 10 s.", "Together these used 2.4 vCPU-hours."]}}